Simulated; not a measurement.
{"formula": "CsCrCl3", "space_group": "C2/c", "property": "lattice thermal conductivity", "of": {"temperature_K": 600}, "method": {"name": "the phonons' Boltzmann equation with three-phonon, four-phonon and isotope scattering but none by spins, and wave-like tunnelling between branches, on forces from r²SCAN+U+rVV10", "program": "The DFT code, phono3py 4.13 and FourPhonon 1.3, with our own scripts for the force constants", "known_error": "In our tests near 300 K, some in PBEsol, crystals that were too anharmonic for this method or had imaginary modes came out at 0.3 to 4 times the measured value."}, "notes": ["The crystal is taken as perfectly ordered, and any mixing of its elements on one kind of site, as in a solid solution, would usually lower the conductivity, and greatly if their masses differ widely.", "The forces are those of the antiferromagnetic state that was calculated, at 0 K. Heat that the spins carry is left out, and so is their scattering of phonons. That scattering would lower the lattice's part, above all where the spins are disordered. In our test at 300 K, MnF₂, MnO and MnTe, and NiO and Fe₂O₃ with a U, came out at 0.7 to 1.4 times their measured conductivities, but Cr₂O₃ at 3.4 times.", "An element's sites are numbered in the order in which the structure lists them.", "Wavevectors q are in the reciprocal axes of the conventional cell. After ≡ comes the shortest equivalent one.", "The remaining notes are on the crystal's structure and ground state.", "In our tests on five chlorides and bromides, the gap in r²SCAN with a U was up to 1.5 eV too narrow.", "r²SCAN+U+rVV10 can choose the wrong magnetic order, or give one to a crystal that really has none.", "With a U, an order of the d orbitals can distort a crystal far more than it really does."], "caution": "Some of these results are doubtful; see the notes after them.", "structure": {"cell": {"a": 7.249, "b": 12.277, "c": 6.157, "beta": 92.75}, "sites": [["Cs", "4e", 0, 0.3367, 0.25], ["Cr", "4a", 0, 0, 0], ["Cl", "4e", 0, 0.8464, 0.25], ["Cl", "8f", 0.2431, 0.0842, 0.2181]], "relaxed_in": "r²SCAN+U+rVV10 (U = 1 eV on Cr)", "starting_structure": "a calculated one from the Materials Project"}, "values": {"conductivity_W_per_m_K": null}, "ground_state": {"method": "r²SCAN+U+rVV10", "program": "dft", "energy_above_hull_meV_per_atom": 0, "magnetic_order": "antiferromagnetic"}, "notes_on_the_results": {"notes": ["The conductivity isn't settled, since in displacements as large as thermal motion's at 600 K the cubic forces are 35.3% of the harmonic ones, and we trust force constants of the lattice at rest only up to 30%. The fitted force constants give no imaginary phonon.", "Its phonons' widths are on average 13.4% of their frequencies, where we trust this perturbation theory only up to 8%. The solution itself came to 0.46 W/(m K), as a mean over directions. That and the figures below may be far off, and count as no values. In our tests, crystals that were too anharmonic mostly came out at 0.4 to 0.9 times their measured conductivities, but CuI at 4 times. The force constants were fitted to the forces in 142 randomly displaced supercells, with Born charges found by perturbation theory with PBEsol+U, on the crystal as relaxed in that, with a U of 2.8 eV on Cr.", "By direction, the solution came to 0.38 W/(m K) along a, 0.35 along b and 0.66 along c.", "The heat capacity is 1.49 MJ/(m³ K). In displacements as large as classical thermal motion's, the cubic forces are 35% of the harmonic ones. The strongest bonds set that figure, which says little of a loosely held atom. Over all the modes, most of which carry little heat, the phonons' widths are on average 13.4% of their frequencies. Four-phonon collisions make 26% of the scattering of those that carry the heat.", "Half of the heat is carried by phonons below 34 cm⁻¹, and nine tenths below 122, in a spectrum that reaches 327 and whose widest gap runs from 213 to 234. Half is carried by free paths of over 2.7 nm, in modes that hold 1.9% of the heat capacity. Half is carried by phonons that are faster than 1.8 km/s, and half by those that live longer than 1.6 ps. These medians follow whichever modes still carry the heat, so more scattering can raise them.", "By frequency, in steps of 50 cm⁻¹ from zero, the shares of the heat are 62, 21, 10, 1, 1 and 3%, with 2% above 300. By branch, counted from the lowest at each wavevector, the first 6 carry 18, 21, 20, 4, 6 and 3%, and the other 24 together 29%.", "These are the 8 modes with the largest shares of the heat on this mesh of 990 wavevectors, each with its number of equivalent wavevectors, its frequency, speed and lifetime, and their joint share: branch 3 at q = (1/9, 0, 0), ×2, 16 cm⁻¹, 3.1 km/s, 13 ps, 2.4%; branch 3 at q = (0, 1/5, 0), ×2, 17 cm⁻¹, 3.2 km/s, 11 ps, 2.3%; branch 3 at q = (1/9, 1/5, 0), ×4, 24 cm⁻¹, 3.1 km/s, 4.8 ps, 1.6%; branch 3 at q = (0, 1/5, 1/11), ×4, 20 cm⁻¹, 2.7 km/s, 6.3 ps, 1.6%; branch 3 at q = (0, 0, 1/11), ×2, 17 cm⁻¹, 3.3 km/s, 6.5 ps, 1.3%; branch 2 at q = (1/9, 0, 0), ×2, 9 cm⁻¹, 1.9 km/s, 19 ps, 1.3%; branch 2 at q = (1/9, 1/5, 0), ×4, 13 cm⁻¹, 1.8 km/s, 11 ps, 1.2%; branch 2 at q = (0, 1/5, 0), ×2, 10 cm⁻¹, 1.8 km/s, 16 ps, 1.2%. The modes nearest Γ also stand for the longer waves that the mesh misses, so their shares, and those of the lowest frequencies, depend on the mesh. The four-phonon rates are sampled at random, so the lifetime and share of a mode that is scattered mostly that way can be far off.", "It would be 27% higher without four-phonon scattering, the same with one isotope of each element, and 1% lower by relaxation times, which treat every collision as resisting the flow. Tunnelling between modes gives 38% of it, or 0.17 W/(m K), which is left out of the shares of the heat above. Our own correction for the longest sound waves, which phono3py's mesh samples poorly, gives 6% of the conductivity. In grains of 100 nm, whose walls scatter every phonon, it is 0.44 W/(m K), or 96% as much. That includes 0.17 W/(m K) of tunnelling, which was calculated again with the walls' scattering added to the modes' widths. Of the heat in those grains, tunnelling aside, half is carried below 37 cm⁻¹ and nine tenths below 128, and the lowest three branches carry 55%. With tunnelling, the conductivity within such a grain is 0.35 W/(m K) along a, 0.33 along b and 0.64 along c. Tunnelling isn't calculated again for the mean values without four-phonon scattering and with one isotope of each element, but is held at 0.17 W/(m K).", "By the fitted force constants, the lowest optical mode at Γ is 41 cm⁻¹, moving the atoms mostly along c, with 98% of its kinetic energy on Cs; and the lowest mode of the waves that double the cell, at the zone-boundary point q = (1, 0, 0) ≡ (0, 1, 0), is 23 cm⁻¹, moving the atoms mostly along c, with 46% of its kinetic energy on Cl (30% on Cl2 and 16% on Cl1), 31% on Cs and 23% on Cr. Under 40 cm⁻¹ the fit can be off by tens of cm⁻¹, and can hide a weak instability. A mode can be low because its atoms are heavy, so these shares needn't show which atom is held most loosely.", "At 600 K its phonons are strongly damped. Heat then also shifts their frequencies, which is left out, and can change the value by a third or more.", "A separate calculation of its harmonic spectrum, by frozen waves, found no imaginary mode at its own wavevectors.", "The remaining notes are on the crystal's structure and ground state.", "The crystal's relaxation began in space group P6_3/mmc with 10 atoms in the primitive cell, and didn't keep that symmetry."]}, "run_times": {"this_property": ["Drawing of randomly displaced supercells: 1 s on 4 vCPUs (AMD EPYC).", "r²SCAN+U+rVV10 single point, 146 runs (spin-polarised): from 9 s (30 atoms, 2×2×2 k-mesh) to 2.0 min (50 atoms, 9 k-points) on 16 vCPUs, summing to 82 min.", "PBEsol+U single point, 4 runs (10 atoms, spin-polarised): from 5 s (3×3×3 k-mesh, light settings) to 7 s (32 k-points) on 4 vCPUs (AMD EPYC), summing to 23 s.", "PBEsol+U single point (10 atoms, 126 k-points, spin-polarised): 18 s on 16 vCPUs (Intel Xeon).", "PBEsol+U search for the lowest filling of the orbitals, 2 runs (10 atoms, spin-polarised, light settings): 3 s (12 k-points) and 3 s (8 k-points) on 4 vCPUs (AMD EPYC).", "PBEsol+U relaxation (10 atoms, 32 k-points, spin-polarised, 6 steps): 11 s on 16 vCPUs (Intel Xeon).", "PBEsol+U single point with band energies, 2 runs (10 atoms, 126 k-points, spin-polarised): 9 s (bands at 63 k-points) and 26 s (bands at 131 k-points) on 16 vCPUs.", "PBEsol+U DFPT permittivity and Born charges with their ground state (10 atoms, 64 k-points, further k-points of its own for the field's response, spin-polarised): 66 s on 16 vCPUs (Intel Xeon).", "phono3py and FourPhonon, phonon Boltzmann transport with three-phonon scattering and randomly sampled four-phonon processes, after a fit of force constants to given forces (10 atoms, 990 three-phonon q-points): 4.7 min on 16 vCPUs (Intel Xeon).", "Together these used 24 vCPU-hours."]}}